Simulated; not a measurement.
{"formula": "PbZrO3", "space_group": "Pbam", "property": "a dopant's or impurity's charge states, levels and formation energy", "of": {"defect": "Ti on Zr's site"}, "series": ["Guests on Zr's site in PbZrO3 (Pbam)", "Ti on Zr's site in different crystals"], "results": {"r²SCAN": {"method": {"name": "r²SCAN supercell at one k-point, searched from several starting structures in PBEsol, corrected for its size, and set against HSE06's band edges", "program": "VASP 6.6.1 for the supercells and the alignment of the band edges, and our DFT code for the host's permittivities, gap in HSE06 and competing phases, with our own scripts for the search, the relaxations and the size correction", "known_error": "As it's run here, against 45 measured levels of 3d metals on a site (19 in Si or Ge), this method was 0.21 eV off on average, or 17% of the gap (101% at worst), and mostly too high, where guessing mid-gap is 24% off. Any that it didn't find in the gap (8) count as at its edge. That missed our pass mark, since it often mistook the change from one guest to another. As it's run here, 30 levels of 3d metals were 0.19 eV from measured ones on average, or 22% of their mean depth, and mostly too high. Any that it didn't find in the gap (1) count as at its edge. The tests of the method as it's run here weren't blind: the calculation, and our rules for which values count, were refined after results on those cases had been seen, though nothing was fitted to them. With earlier builds and no larger supercell, a blind test passed our mark on 28 levels of Ti to Cu, nearly all in tetrahedral semiconductors, whose depths were 0.18 eV from measured ones on average (21% of the mean depth), though both in gaps of over 3.5 eV were 0.8 eV too high. Formation energies were checked only for 8 interstitial 3d metals in Si, and were 0.43 eV (16%) from measured ones on average, and mostly too low.", "formation_energies": "They are VASP's, and aren't shifted to our DFT code's, since no repeat in that code gave one. Only one of the host's elements is set by our DFT code's formation energy of the host. VASP's PAW files here are lighter, and on 247 binary compounds such files' formation energies differed from our DFT code's by 2% on average, but by up to 0.6 eV an ion in oxides."}, "values": {"stable_charges": null, "transition_levels": null, "formation_energy_with_fermi_level_at_valence_band_top_eV": null, "formation_energy_with_fermi_level_in_mid_gap_eV": null}}, "HSE06": {"method": {"name": "HSE06 supercell at one k-point, with the atoms relaxed from where r²SCAN left them after a search in PBEsol, and corrected for its size", "program": "Our DFT code, after the semilocal runs in VASP 6.6.1, with our own scripts for the search, the relaxations and the size correction", "known_error": "As it's run here, against 45 measured levels of 3d metals on a site (19 in Si or Ge), this method was 0.18 eV off on average, or 16% of the gap (101% at worst), where guessing mid-gap is 24% off. Any that it didn't find in the gap (7) count as at its edge. That missed our pass mark, since it often mistook the change from one guest to another. As it's run here, 30 levels of 3d metals were 0.18 eV from measured ones on average, or 21% of their mean depth. Any that it didn't find in the gap (5) count as at its edge. The tests of the method as it's run here weren't blind: the calculation, and our rules for which values count, were refined after results on those cases had been seen, though nothing was fitted to them."}, "values": {"stable_charges": null, "transition_levels": null}}, "DD-RSH-CAM": {"method": {"name": "DD-RSH-CAM supercell at one k-point, with the atoms relaxed from where r²SCAN left them after a search in PBEsol, and corrected for its size", "program": "Our DFT code, after the semilocal runs in VASP 6.6.1, with our own scripts for the search, the relaxations and the size correction", "known_error": "As it's run here, against 42 measured levels of 3d metals on a site (19 in Si or Ge), this method was 0.23 eV off on average, or 19% of the gap (89% at worst), where guessing mid-gap is 24% off. Any that it didn't find in the gap (7) count as at its edge. That missed our pass mark, since it often mistook the change from one guest to another. It gave no value for 3 more. As it's run here, 27 levels of 3d metals were 0.44 eV from measured ones on average, or 51% of their mean depth. We count that as a miss. Any that it didn't find in the gap (7) count as at its edge. It gave no value for 3 more, which may be the harder ones. The tests of the method as it's run here weren't blind: the calculation, and our rules for which values count, were refined after results on those cases had been seen, though nothing was fitted to them."}, "values": {"stable_charges": null, "transition_levels": null}}}, "agreement": "No functional gave this defect settled charges or levels, so there are none to compare. At a charge of −4 the two hybrids ended in different structures. Each tried the other's only where its notes say so, and no value of r²SCAN's comes from either. At a charge of −4 their spins differ, with a net moment of 2 μB in r²SCAN, 0 μB in HSE06 and 2 μB in DD-RSH-CAM.", "explaining_quantities": {"about": "These are for the first supercell, and the charges that came out stable, except those whose energy is only an estimate. Each functional relaxes from the last one's structure, and stops once it's predicted to gain under 8 meV more (16 in r²SCAN, after its first step), so distances may be a few hundredths of an Å off its own minimum, or still the last one's. One k-point can split bonds that should be equal, by as much as 6% for a soft centre in a narrow gap, and so a splitting of that size doesn't show a real distortion. A guest's move off its site may be false too. Orbitals are Kohn–Sham ones at the supercell's one k-point, which misses the band edges, and count from that functional's own valence-band top with no correction for the cell's charge, so they aren't transition levels. The nearest atoms needn't all be bonded.", "host_band_edges_on_r²SCAN's_structure_with_the_mean_potentials_aligned": {"r²SCAN": {"valence_band_top_eV": 0.0, "conduction_band_bottom_eV": 3.27}, "HSE06": {"valence_band_top_eV": -0.44, "conduction_band_bottom_eV": 3.41}}, "r²SCAN": {"moments_and_shares": "within VASP's atomic spheres", "nearest_atoms_of_the_replaced_atom_Å": {"O": [2.05, 2.06, 2.1, 2.11, 2.16, 2.21]}, "by_charge": {"+2": {"is_settled": false, "nearest_atoms_Å": {"O": [1.84, 1.89, 1.93, 2.08, 2.12, 2.35]}, "guest_off_its_site_Å": 0.19, "largest_move_of_a_host_atom_Å": 0.63, "the_cell's_moment_μB": 0, "highest_filled_orbital": {"eV": -0.17, "percent_on_the_guest": 0}, "lowest_empty_orbital": {"eV": 1.26, "percent_on_the_guest": 1}}, "0": {"is_settled": false, "nearest_atoms_Å": {"O": [1.88, 1.9, 1.98, 2.01, 2.09, 2.25]}, "guest_off_its_site_Å": 0.08, "largest_move_of_a_host_atom_Å": 0.16, "the_cell's_moment_μB": 0, "highest_filled_orbital": {"eV": -0.23, "percent_on_the_guest": 0}, "lowest_empty_orbital": {"eV": 3.26, "percent_on_the_guest": 77}}, "-1": {"is_settled": false, "nearest_atoms_Å": {"O": [1.96, 2.07, 2.1, 2.11, 2.11, 2.18]}, "guest_off_its_site_Å": 0.04, "largest_move_of_a_host_atom_Å": 0.19, "the_cell's_moment_μB": 1, "moment_on_the_guest_μB": 0.83, "highest_filled_orbital": {"eV": 2.93, "percent_on_the_guest": 84}, "lowest_empty_orbital": {"eV": 3.77, "percent_on_the_guest": 67}}, "-3": {"is_settled": false, "nearest_atoms_Å": {"O": [1.98, 2.03, 2.07, 2.09, 2.12, 2.18]}, "guest_off_its_site_Å": 0.02, "largest_move_of_a_host_atom_Å": 1.01, "the_cell's_moment_μB": 1, "moment_on_the_guest_μB": 0.83, "highest_filled_orbital": {"eV": 2.9, "percent_on_the_guest": 83}, "lowest_empty_orbital": {"eV": 3.66, "percent_on_the_guest": 30}}}}, "HSE06": {"moments_and_shares": "Hirshfeld's and Voronoi's, in our DFT code", "nearest_atoms_of_the_replaced_atom_Å": {"O": [2.03, 2.05, 2.09, 2.11, 2.16, 2.22]}, "by_charge": {"+2": {"is_settled": false, "nearest_atoms_Å": {"O": [1.81, 1.87, 1.92, 2.08, 2.13, 2.4]}, "guest_off_its_site_Å": 0.2, "largest_move_of_a_host_atom_Å": 0.65, "the_cell's_moment_μB": 0, "highest_filled_orbital": {"eV": -0.25, "percent_on_the_guest": 0}, "lowest_empty_orbital": {"eV": 2.16, "percent_on_the_guest": 1}}, "0": {"is_settled": false, "nearest_atoms_Å": {"O": [1.85, 1.88, 1.98, 2.01, 2.11, 2.3]}, "guest_off_its_site_Å": 0.1, "largest_move_of_a_host_atom_Å": 0.17, "the_cell's_moment_μB": 0, "highest_filled_orbital": {"eV": -0.31, "percent_on_the_guest": 0}, "lowest_empty_orbital": {"eV": 4.26, "percent_on_the_guest": 53}}, "-1": {"is_settled": false, "nearest_atoms_Å": {"O": [1.95, 2.07, 2.1, 2.11, 2.12, 2.19]}, "guest_off_its_site_Å": 0.03, "largest_move_of_a_host_atom_Å": 0.19, "the_cell's_moment_μB": 1, "moment_on_the_guest_μB": 0.86, "highest_filled_orbital": {"eV": 2.12, "percent_on_the_guest": 75}, "lowest_empty_orbital": {"eV": 4.53, "percent_on_the_guest": 1}}, "-3": {"is_settled": false, "nearest_atoms_Å": {"O": [1.98, 2.02, 2.07, 2.08, 2.14, 2.19]}, "guest_off_its_site_Å": 0.03, "largest_move_of_a_host_atom_Å": 1.03, "the_cell's_moment_μB": 1, "moment_on_the_guest_μB": 0.86, "highest_filled_orbital": {"eV": 2.52, "percent_on_the_guest": 3}, "lowest_empty_orbital": {"eV": 4.34, "percent_on_the_guest": 1}}}}, "DD-RSH-CAM": {"moments_and_shares": "Hirshfeld's and Voronoi's, in our DFT code", "nearest_atoms_of_the_replaced_atom_Å": {"O": [2.01, 2.05, 2.09, 2.1, 2.13, 2.25]}, "by_charge": {"+2": {"is_settled": false, "nearest_atoms_Å": {"O": [1.79, 1.87, 1.91, 2.08, 2.08, 2.45]}, "guest_off_its_site_Å": 0.19, "largest_move_of_a_host_atom_Å": 0.67, "the_cell's_moment_μB": 0, "highest_filled_orbital": {"eV": -0.33, "percent_on_the_guest": 0}, "lowest_empty_orbital": {"eV": 2.85, "percent_on_the_guest": 1}}, "0": {"is_settled": false, "nearest_atoms_Å": {"O": [1.79, 1.92, 1.95, 2.01, 2.04, 2.44]}, "guest_off_its_site_Å": 0.16, "largest_move_of_a_host_atom_Å": 0.61, "the_cell's_moment_μB": 0, "highest_filled_orbital": {"eV": -0.42, "percent_on_the_guest": 0}, "lowest_empty_orbital": {"eV": 4.91, "percent_on_the_guest": 4}}, "-1": {"is_settled": false, "nearest_atoms_Å": {"O": [1.96, 2.05, 2.09, 2.1, 2.1, 2.22]}, "guest_off_its_site_Å": 0.04, "largest_move_of_a_host_atom_Å": 0.19, "the_cell's_moment_μB": 1, "moment_on_the_guest_μB": 0.88, "highest_filled_orbital": {"eV": 1.36, "percent_on_the_guest": 73}, "lowest_empty_orbital": {"eV": 5.0, "percent_on_the_guest": 0}}, "-3": {"is_settled": false, "nearest_atoms_Å": {"O": [1.98, 2.0, 2.05, 2.06, 2.16, 2.2]}, "guest_off_its_site_Å": 0.06, "largest_move_of_a_host_atom_Å": 0.61, "the_cell's_moment_μB": 1, "moment_on_the_guest_μB": 0.88, "highest_filled_orbital": {"eV": 2.47, "percent_on_the_guest": 0}, "lowest_empty_orbital": {"eV": 4.8, "percent_on_the_guest": 0}}, "-4": {"is_settled": false, "nearest_atoms_Å": {"O": [2.05, 2.07, 2.11, 2.17, 2.17, 2.18]}, "guest_off_its_site_Å": 0.17, "largest_move_of_a_host_atom_Å": 0.73, "the_cell's_moment_μB": 2, "moment_on_the_guest_μB": 0.92, "highest_filled_orbital": {"eV": 3.15, "percent_on_the_guest": 4}, "lowest_empty_orbital": {"eV": 4.68, "percent_on_the_guest": 1}}}}}, "structure": {"host": {"relaxed_in": "r²SCAN", "relaxed_by": "our DFT code", "cell": {"a": 5.916, "b": 11.826, "c": 8.22}, "sites": [["Pb", "4g", 0.2027, 0.1301, 0], ["Pb", "4h", 0.1936, 0.1242, 0.5], ["Zr", "8i", 0.2397, 0.3762, 0.2504], ["O", "4e", 0, 0, 0.2963], ["O", "4f", 0, 0.5, 0.2687], ["O", "4g", 0.1987, 0.9032, 0], ["O", "4h", 0.2235, 0.8446, 0.5], ["O", "8i", 0.0328, 0.2382, 0.2205]], "starting_structure": "a measured one from the Crystallography Open Database"}, "defect_in_r²SCAN": {"supercell_vectors_Å": [[-5.916, 0.0, 8.22], [5.916, 0.0, 8.22], [0.0, 11.826, 0.0]], "the_16_nearest_atoms_from_the_guest_by_charge_Å": {"+2, not settled": [["O", -1.33, 1.27, 0.14], ["O", -1.02, -1.58, -0.15], ["O", 0.45, 0.21, -1.87], ["O", 0.33, -0.42, 2.01], ["O", 1.55, 1.38, 0.43], ["O", 1.96, -1.3, -0.07], ["Pb", 2.59, -0.1, 1.73], ["Pb", -0.04, -2.87, -1.96], ["Pb", 2.86, -0.11, -2.0], ["Pb", 0.47, 2.91, -1.98], ["Pb", -3.0, -0.14, -1.98], ["Pb", -0.09, -3.01, 2.03], ["Pb", -3.05, -0.09, 2.0], ["Pb", 0.45, 2.93, 2.19], ["Zr", -2.73, 2.89, 0.07], ["Zr", 0.17, -0.07, -4.04]], "0, not settled": [["O", -1.3, 1.35, 0.09], ["O", -1.12, -1.53, -0.21], ["O", 0.21, -0.31, 1.94], ["O", 0.35, 0.19, -1.97], ["O", 1.54, 1.39, 0.27], ["O", 1.76, -1.4, -0.16], ["Pb", 2.67, -0.07, 1.93], ["Pb", 2.73, -0.09, -1.96], ["Pb", -0.12, -2.83, -2.02], ["Pb", 0.44, 2.83, 2.0], ["Pb", -0.21, -2.93, 2.03], ["Pb", 0.4, 2.92, -2.04], ["Pb", -3.1, -0.1, -2.08], ["Pb", -3.16, -0.04, 2.05], ["Zr", -2.77, 2.88, -0.02], ["Zr", 0.07, -0.02, 4.08]], "-1, not settled": [["O", -1.19, -1.54, -0.19], ["O", -1.39, 1.53, 0.13], ["O", 0.15, -0.26, 2.08], ["O", 0.33, 0.35, -2.06], ["O", 1.49, 1.47, 0.32], ["O", 1.71, -1.33, -0.16], ["Pb", 2.59, -0.02, 1.97], ["Pb", 2.67, -0.02, -1.98], ["Pb", -0.19, -2.8, -2.0], ["Pb", 0.3, 2.83, 1.98], ["Pb", -0.27, -2.83, 2.02], ["Pb", 0.28, 2.92, -1.97], ["Pb", -3.15, -0.02, -2.02], ["Pb", -3.19, 0.05, 2.03], ["Zr", -2.81, 2.94, 0.01], ["Zr", 0.0, 0.04, -4.11]], "-3, not settled": [["O", 0.09, -0.04, -1.97], ["O", 0.19, -0.25, 2.01], ["O", -1.5, 1.4, 0.25], ["O", -1.3, -1.63, -0.09], ["O", 1.57, 1.42, 0.08], ["O", 1.65, -1.42, -0.07], ["Pb", 2.62, -0.07, 1.84], ["Pb", 2.56, 0.14, -2.0], ["Pb", -0.19, -2.61, -2.02], ["Pb", 0.29, 2.69, -2.05], ["Pb", -0.28, -2.89, 1.82], ["Pb", -2.98, 0.09, 1.81], ["Pb", 0.34, 3.02, 2.23], ["Pb", -3.21, -0.08, -2.15], ["Zr", -2.78, 2.93, -0.05], ["Zr", -0.01, 0.02, 4.07]]}}}, "notes": {"on all the methods": ["The perfect crystal gains by a distortion that a defect or a carrier set off in another calculation, so it is probably unstable at 0 K. These numbers count from the undistorted form, and a state whose cell has taken up that distortion comes out too low.", "Charges from +2 to −4 were calculated, in a supercell of 80 atoms whose images lie 10.1 Å apart. There, at one mean-value k-point, away from Γ, VASP relaxed 71 defect structures with PBEsol, and then, with r²SCAN, the best at each charge that the defect held. A relaxation stops, often at its first step in the second functional, once it is predicted to gain under 4 meV more in the first or 8 meV in the second (16 after its first step), and that gain is counted. One that runs out of steps may have up to 50 meV left. The size correction (after Kumagai and Oba) uses a static permittivity of 46 to 157 by axis.", "An electron that might trap itself beside it wasn't sought.", "Every value leaves out spin–orbit coupling, which in r²SCAN narrows the host's gap by 0.29 eV (9%).", "The host was relaxed with its symmetry kept. On a coarser k-mesh that both codes took, VASP's gap with the supercell's PAW files differs from our DFT code's in HSE06 by +0.016 eV (+0.4%), and in DD-RSH-CAM by +0.048 eV (+1.1%). The conduction-band bottom is set by our DFT code's gap, so depths below it from VASP's cells would change by as much against VASP's own.", "DD-RSH-CAM's share of exact exchange comes from the electronic permittivity in r²SCAN, and wasn't made self-consistent. Fitted to the screening in the random-phase approximation on r²SCAN's bands, its inverse range is 1.36 Å⁻¹.", "The search can miss a lower structure. In the quickest 59 settled defects of a random sample, twelve further random starting structures at each charge that they held lowered the least energy at some Fermi level by over 0.1 eV in 8, in r²SCAN's first supercell, and by up to 1.3 eV (26% of that gap). This record's search had no such random structures.", "To scale any error here, 0.1 eV is 2.6% of this crystal's gap in HSE06. The tests and other runs of ours that the methods' notes cite mostly used earlier builds of the programs."], "on r²SCAN": ["At a charge of −4, HSE06's search found another spin lower, by up to 0.25 eV. That may not have been run or counted in r²SCAN, so its energy there may be too high, and a level wrong or missing.", "The band edges are HSE06's, by our DFT code, 3.9 eV apart, with the top placed by VASP. Aligned by the mean electrostatic potential, HSE06's valence-band top lies 0.45 eV below r²SCAN's, and its conduction-band bottom 0.14 eV above r²SCAN's, whose gap is 3.27 eV with the supercell's settings. Unless it is said below, a deep level stays put while those edges move, so its depth changes by that edge's shift.", "The defect's levels aren't settled, since at a charge of −4 a rearrangement reached the far half of the cell. Started from the same rearrangement, the perfect supercell gains nothing that matters in PBEsol, so the rearrangement is the defect's own, and reaches too far for this cell.", "The study goes on without counting those runs of the defect, so none of the numbers below is settled. As the Fermi level rises through the gap, the defect's charge goes from +2 to 0, then −1, then −3. (+2/0) lies 0.53 eV above the valence-band top and 3.33 eV below the conduction-band bottom. It takes more than one electron at once (negative U), and there the charge +1 lies 0.19 eV higher with its hole self-trapped (and its self-interaction taken out). (0/−1) lies 3.45 eV above the valence-band top and 0.40 eV below the conduction-band bottom. (−1/−3) lies 3.74 eV above the valence-band top and 0.11 eV below the conduction-band bottom. It takes more than one electron at once (negative U), and there the charge −2 lies 0.25 eV higher.", "At a charge of 0, it has 6 O at 1.88 to 2.25 Å, where Zr had 6 O at 2.04 to 2.21 Å. At a charge of −1, with one unpaired electron and 88% of the atoms' spin on one Ti, it has 6 O at 1.96 to 2.18 Å, where Zr had 6 O at 2.04 to 2.21 Å. At a charge of +2, it has 6 O at 1.84 to 2.35 Å, where Zr had 6 O at 2.04 to 2.21 Å. At a charge of −3, with one unpaired electron and 87% of the atoms' spin on one Ti, it has 6 O at 1.98 to 2.18 Å, where Zr had 6 O at 2.04 to 2.21 Å, and one O atom has moved 1.0 Å away from the defect's site.", "Formation energy, not settled: 0.28 eV with the Fermi level in mid-gap (−0.78 eV at the valence-band top and −0.35 eV at the conduction-band bottom), under the conditions of growth that favour the defect most, with chemical potentials, counted from the elements at 0 K, of −5.26 eV for Ti and −6.26 eV for Zr, in equilibrium with solid PbO from the Materials Project, solid PbTiO₃ from the Materials Project and solid ZrO₂ from the Materials Project. Where the energy is below zero, the defect would form until it had moved the Fermi level. These energies put the crystal 34 meV per atom above its competing phases of other formulas, so it is taken as level with them, which narrows the chemical potentials' range or fixes them.", "At a charge of −1 the defect can capture a hole from the valence-band top, which frees 3.45 eV. Its luminescence isn't settled, since its levels aren't, so these numbers are only for information. The atoms then move, by 3.0 amu^½ Å in mass-weighted distance, and give 0.90 eV to phonons, so the emission peaks at 2.55 eV. Of that relaxation, 0.30 eV is the correction for the cell's size, mostly for the ions' polarisation beyond it. The motion and its forces are only those within the cell. By the forces that set off that motion, the phonons' mean energy is 73 meV, and so the Huang–Rhys factor is 12. That makes the band 0.60 eV wide at half its height in the cold, and 0.64 eV at 300 K. The two states' parabolas cross 1.8 eV up, which is the classical barrier to capture without light. Any error in HSE06's gap passes into these energies.", "At a charge of −4 at least one starting structure didn't settle, or moved atoms too far out for this cell, and is left out. Where Ti has a partly filled d or f shell, its levels are less sure, since r²SCAN misplaces such a shell. That near the conduction-band bottom, and at so high a charge, (−1/−3) may not lie in the gap at all, given the error of the correction for the cell's size.", "These further numbers aren't settled. Another state at a charge of −4 isn't counted, since a rearrangement reached the far half of the cell. If it is counted, then by r²SCAN's own states, at +2, +1, 0, −1, −2, −3 and −4, without the trapped one, the uncounted state at a charge of −4 misses being stable by 0.00 eV.", "The chemical potentials rest on energies at 0 K in r²SCAN, by our DFT code, of the elements, the host and any competing phases, each relaxed within its symmetry and searched for lower magnetic states in small cells. Those phases were picked from lists of known and predicted crystals by earlier calculations and learned potentials' estimates, so one may have been missed. Unmeasured cells that seem to be only the host with a little of the guest weren't counted.", "The formation energy depends only on the difference between the two chemical potentials, and other pairs may give the same.", "This Ti has no valence electron left to give once the defect's charge is 0, so at +2 the further holes are on the host's atoms.", "Only the nearest neighbours are listed, so longer bonds may be left out."], "on HSE06": ["The defect's levels aren't settled, since at a charge of −4 a rearrangement reached the far half of the cell. Started from the same rearrangement, the perfect supercell gains nothing that matters in PBEsol, so the rearrangement is the defect's own, and reaches too far for this cell. The study goes on without counting those runs of the defect, so none of the numbers below is settled.", "Our DFT code then relaxed the perfect cell and eleven of the defect's structures in HSE06, on the same lattice. The perfect cell's atoms moved by up to 0.05 Å, which gained 0.08 eV, and the defect's structures were given the same moves beforehand. The valence-band top and the gap of 3.92 eV are HSE06's by our DFT code for the crystal's own cell, whose atoms were relaxed likewise, but on a k-mesh and with its symmetry kept. That widened the gap by 0.07 eV.", "At each structure's end our DFT code searched for a lower electronic state, with the net spin free. The atoms were held in that search, so it can miss a state that is lower only once they have moved. At a charge of −4 the state that counts is that search's, with opposed moments and no net spin, and lies 0.25 eV below the state with no net spin from which the search began, which is part of its gain on relaxing.", "As the Fermi level rises through the gap, the defect's charge goes from +2 to 0, then −1, then −3. (+2/0) lies 0.46 eV above the valence-band top and 3.47 eV below the conduction-band bottom. It takes more than one electron at once (negative U), and there the charge +1 lies 0.30 eV higher. (0/−1) lies 3.16 eV above the valence-band top and 0.76 eV below the conduction-band bottom. (−1/−3) lies 3.74 eV above the valence-band top and 0.18 eV below the conduction-band bottom. It takes more than one electron at once (negative U), and there the charge −2 lies 0.32 eV higher.", "Counting from the valence-band top, the study from r²SCAN's energies, in HSE06's gap of 3.85 eV on r²SCAN's structure, has (+2/0) at 0.53 eV; (0/−1) at 3.45 eV; (−1/−3) at 3.74 eV.", "At a charge of 0, it has 6 O at 1.85 to 2.30 Å, where Zr had 6 O at 2.03 to 2.23 Å. At a charge of −1, with one unpaired electron and 85% of the atoms' spin on one Ti, it has 6 O at 1.95 to 2.19 Å, where Zr had 6 O at 2.03 to 2.23 Å. At a charge of +2, it has 6 O at 1.81 to 2.40 Å, where Zr had 6 O at 2.03 to 2.23 Å. At a charge of −3, with one unpaired electron and 84% of the atoms' spin on one Ti, it has 6 O at 1.98 to 2.19 Å, where Zr had 6 O at 2.03 to 2.23 Å, and one O atom has moved 1.0 Å away from the defect's site.", "The defect's own relaxation in HSE06 gained 0.06 eV at +2, 0.10 eV at +1, 0.03 eV at 0, 0.02 eV at −1, 0.06 eV at −2, 0.05 eV at −3 and 0.35 eV at −4.", "At a charge of −1 the defect can capture a hole from the valence-band top, which frees 3.16 eV. Its luminescence isn't settled, since its levels aren't, so these numbers are only for information. The atoms then move, by 3.5 amu^½ Å in mass-weighted distance, and give 1.11 eV to phonons, so the emission peaks at 2.05 eV. Of that relaxation, 0.31 eV is the correction for the cell's size, mostly for the ions' polarisation beyond it. The motion and its forces are only those within the cell. By the forces that set off that motion, the phonons' mean energy is 73 meV, and so the Huang–Rhys factor is 15. That makes the band 0.67 eV wide at half its height in the cold, and 0.71 eV at 300 K. The two states' parabolas cross 0.95 eV up, which is the classical barrier to capture without light. Any error in HSE06's gap passes into these energies.", "At a charge of −4 at least one starting structure didn't settle, or moved atoms too far out for this cell, and is left out. Where Ti has a partly filled d or f shell, its levels are less sure, since its starting structures and spins come from semilocal functionals, and a hybrid too can misplace such a shell. That near the conduction-band bottom, and at so high a charge, (−1/−3) may not lie in the gap at all, given the error of the correction for the cell's size.", "These further numbers aren't settled. Another state at a charge of −4 isn't counted, since a rearrangement reached the far half of the cell before the hybrid's own relaxation. If it is counted, then by HSE06's own states, at +2, +1, 0, −1, −2, −3 and −4, the uncounted state at a charge of −4 misses being stable by 0.06 eV.", "This Ti has no valence electron left to give once the defect's charge is 0, so at +2 the further holes are on the host's atoms.", "Only the nearest neighbours are listed, so longer bonds may be left out."], "on DD-RSH-CAM": ["The defect's levels aren't settled, since at a charge of −4 a rearrangement reached the far half of the cell. Started from the same rearrangement, the perfect supercell gains nothing that matters in PBEsol, so the rearrangement is the defect's own, and reaches too far for this cell. The study goes on without counting those runs of the defect, so none of the numbers below is settled.", "Our DFT code then relaxed the perfect cell and eleven of the defect's structures in DD-RSH-CAM, on the same lattice. The perfect cell's atoms moved by up to 0.17 Å, which gained 0.35 eV, and the defect's structures were given the same moves beforehand. The valence-band top and the gap of 4.42 eV are DD-RSH-CAM's by our DFT code for the crystal's own cell, whose atoms were relaxed likewise, but on a k-mesh and with its symmetry kept. That widened the gap by 0.08 eV. DD-RSH-CAM's share of exact exchange falls from 100% at short range to 18% at long range, which is the inverse of the crystal's electronic permittivity, and is half way between at 0.4 Å. Where a band edge is made of d levels whose shell isn't full, DD-RSH-CAM's gap can be far too wide: by 1 to 3 eV in the monoxides from MnO to NiO (Liu et al., 2020, J. Phys.: Condens. Matter 32, 015502). In our tests it is 0.7 eV too wide in TiO₂, whose shell is empty, and in LiCoO₂, whose cobalt has no moment, it is 6.5 eV where HSE06 gives 4.2.", "At each structure's end our DFT code searched for a lower electronic state, with the net spin free. The atoms were held in that search, so it can miss a state that is lower only once they have moved. For the states that count it found none more than 0.03 eV lower.", "Its levels in DD-RSH-CAM aren't settled, since the perfect crystal itself gains 0.35 eV in that hybrid, on r²SCAN's lattice, by the distortion that the defect sets off.", "Counting from the valence-band top, the study from r²SCAN's energies, in HSE06's gap of 3.9 eV, has (+2/0) at 0.53 eV; (0/−1) at 3.45 eV; (−1/−3) at 3.74 eV. That puts (+2/0) 3.33 eV, (0/−1) 0.40 eV and (−1/−3) 0.11 eV below HSE06's conduction-band bottom.", "These further numbers aren't settled. Another state at a charge of −4 isn't counted, since a rearrangement reached the far half of the cell before the hybrid's own relaxation. If it is counted, then by DD-RSH-CAM's own states, at +2, +1, 0, −1, −2, −3 and −4, the metastable (+1/0) lies 0.10 eV above the valence-band top, (+2/0) lies 0.53 eV above the valence-band top, (0/−1) lies 0.76 eV below the conduction-band bottom, (−1/−3) lies 0.47 eV below the conduction-band bottom, (−3/−4) lies 0.03 eV below the conduction-band bottom and the uncounted state at a charge of −4 misses being stable by 0.38 eV."]}, "run_times": ["HSE06 single point, with a search for lower states, in our DFT code (80 atoms): 17 s on one H100.", "HSE06 relaxation, with a search for lower states, in our DFT code (80 atoms): 17 s on one H200.", "HSE06 band edges of the host in our DFT code (40 atoms): 43 s on 16 vCPUs (AMD EPYC).", "HSE06 relaxation of the host's own cell in our DFT code (40 atoms): 519 s on 8 vCPUs (Intel Xeon).", "HSE06 band edges of the host in our DFT code (40 atoms): 272 s on 8 vCPUs (Intel Xeon).", "HSE06 relaxation, with a search for lower states, in our DFT code, 12 runs (80 atoms): 909 to 7,412 s each on 8 vCPUs (Intel Xeon).", "DD-RSH-CAM single point, with a search for lower states, in our DFT code (80 atoms): 790 s on 8 vCPUs (AMD EPYC).", "DD-RSH-CAM relaxation, with a search for lower states, in our DFT code, 13 runs (80 atoms): 965 to 13,722 s each on 8 vCPUs (AMD EPYC, Intel Xeon).", "DD-RSH-CAM band edges of the host in our DFT code (40 atoms): 105 s on 16 vCPUs (AMD EPYC).", "DD-RSH-CAM relaxation of the host's own cell in our DFT code (40 atoms): 431 s on 8 vCPUs (AMD EPYC).", "DD-RSH-CAM band edges of the host in our DFT code (40 atoms): 444 s on 8 vCPUs (Intel Xeon).", "HSE06 single point, with a search for lower states, in our DFT code (80 atoms): 558 s on 8 vCPUs (Intel Xeon)."]}